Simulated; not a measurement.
{"formula": "ZnS2", "space_group": "Pa-3", "property": "relaxed structure and ground state", "method": {"name": "vdW-DF2", "program": "VASP 6.6.1", "in_general": "The crystal is relaxed with density functional theory in VASP, a plane-wave PAW code, using vdW-DF2, a nonlocal van der Waals functional, with spin. DFT starts from a learned potential's guess (PET-MAD or PET-OMat) where that lies near the starting structure, and from the starting structure too where the guess goes far. A few collinear magnetic orders are tried wherever a moment survives, and the relaxation keeps the starting symmetry unless such an order lowers it. All this is at 0 K, for perfectly ordered crystals, without zero-point energy, spin–orbit coupling or a Hubbard U. VASP gives the energies, forces and stresses, and our own optimiser moves the atoms and the cell, with the stress corrected for the finite cutoff."}, "structure": {"cell": {"a": 6.19}, "sites": [["Zn", "4a", 0, 0, 0], ["S", "8c", 0.4005, 0.4005, 0.4005]], "relaxed_in": "vdW-DF2", "starting_structure": "a calculated one from the Materials Project", "before_relaxation": {"space_group": "Pa-3", "cell": {"a": 5.945}, "sites": [["Zn", "4a", 0, 0, 0], ["S", "8c", 0.3998, 0.3998, 0.3998]]}}, "values": {"volume_Å3_per_atom": 19.77, "density_g_per_cm3": 3.63, "formation_energy_eV_per_atom": -0.439, "band_gap_eV": 1.22, "least_direct_gap_eV": 1.42, "magnetic_order": "none"}, "notes_on_the_results": {"notes": ["Relaxed ZnS₂: space group Pa-3, 12 atoms in the primitive cell, 19.77 Å³ per atom, 3.63 g/cm³", "Neighbours: Zn has 6 S at 2.63 Å [ZnS₆ octahedron, angles 87 to 93°]. S has 1 S at 2.13 Å and 3 Zn at 2.63 Å.", "Formation energy: −0.439 eV per atom, from hcp Zn (space group P6_3/mmc) and orthorhombic S₈ (space group Fddd).", "Magnetism: no moments survive from a start with parallel spins.", "Band gap (vdW-DF2): 1.22 eV, indirect, from Γ to a point near k = (0.17, 0.17, 0.17). At their nearest, the two edges' k-points lie 0.29 Å⁻¹ apart. The least direct gap is 1.42 eV, at a point near k = (0.2, 0, 0). Here k is in the reciprocal axes of the conventional cell."]}, "run_times": {"this_calculation": ["VASP, vdW-DF2 single point, 2 runs (12 atoms): 39 s (3×3×3 k-mesh, spin-polarised, light settings) and 40 s (5×5×5 k-mesh) on 16 vCPUs (Intel Xeon).", "The learned potential PET-OMat, finite-difference Hessian to precondition DFT's relaxation (12 atoms): 11 s on 4 vCPUs (AMD EPYC).", "VASP, vdW-DF2 relaxation (12 atoms, 3×3×3 k-mesh, 3 steps): 60 s on 16 vCPUs (Intel Xeon).", "VASP, vdW-DF2 single point with band energies (12 atoms, 54 k-points, bands at 48 k-points): 70 s on 16 vCPUs (Intel Xeon).", "Together these used 56 vCPU-minutes."]}}